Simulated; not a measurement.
{"formula": "Ag2Zn2Mo3O12", "space_group": "P1", "property": "Bader charges", "method": {"name": "r²SCAN, with Bader's analysis of the density", "program": "our DFT code", "known_error": "In our tests on over 100 crystals, our DFT code's and VASP's mean charges of an element differed by 0.01 e in the median, and by about 0.3 e at most, in perchlorates, where our DFT code's match a calculation with all the electrons."}, "notes": ["Sites are numbered by element in the order of the structure's list, and are given only where an element's atoms differ by 0.05 e or more.", "A Bader charge is not an oxidation state: in a salt it's usually smaller, and in an alloy it also counts how the atoms share the space.", "Our own script averages the atoms' charges, and gives any maximum of the density on a bond between two like atoms of a non-metal or metalloid to those atoms.", "The remaining notes are on the crystal's structure and ground state.", "r²SCAN puts Cu's and Ag's filled d levels too high, so such a compound's gap is typically 0.8 to 1.5 eV too narrow, and can close."], "caution": "The crystal's structure or ground state is in some doubt; see the notes after the results.", "structure": {"cell": {"a": 6.99, "b": 8.678, "c": 10.314, "alpha": 107.79, "beta": 104.95, "gamma": 103.58}, "sites": [["Ag", "1a", 0, 0, 0], ["Ag", "1a", 0.1476, 0.163, 0.6979], ["Ag", "1a", 0.3227, 0.2962, 0.289], ["Ag", "1a", 0.6434, 0.1427, 0.6338], ["Zn", "1a", 0.0291, 0.6076, 0.7453], ["Zn", "1a", 0.2881, 0.6809, 0.536], ["Zn", "1a", 0.6301, 0.4455, 0.1223], ["Zn", "1a", 0.6929, 0.8431, 0.1623], ["Mo", "1a", 0.0764, 0.3955, 0.0045], ["Mo", "1a", 0.2514, 0.8955, 0.2786], ["Mo", "1a", 0.4442, -0.0218, 0.8783], ["Mo", "1a", 0.5367, 0.5528, 0.8082], ["Mo", "1a", 0.7763, 0.7321, 0.4739], ["Mo", "1a", 0.8729, 0.3083, 0.4051], ["O", "1a", -0.0164, 0.665, 0.5592], ["O", "1a", -0.0009, 0.8724, 0.1591], ["O", "1a", 0.1069, 0.515, 0.8965], ["O", "1a", 0.127, 0.4165, 0.4131], ["O", "1a", 0.1885, 0.8713, 0.8693], ["O", "1a", 0.2186, 0.7784, 0.3883], ["O", "1a", 0.3269, 0.4244, 0.1276], ["O", "1a", 0.3356, 0.627, 0.7254], ["O", "1a", 0.3885, 0.114, 0.3967], ["O", "1a", 0.4054, 0.8271, 0.178], ["O", "1a", 0.4456, 0.9372, 0.6979], ["O", "1a", 0.4513, 0.3281, 0.7167], ["O", "1a", 0.4937, 0.1993, 0.9638], ["O", "1a", 0.5398, 0.6332, 0.4909], ["O", "1a", 0.5832, 0.5917, -0.0045], ["O", "1a", 0.636, 0.9177, -0.0158], ["O", "1a", 0.6849, 0.3737, 0.3007], ["O", "1a", 0.74, 0.6976, 0.2882], ["O", "1a", 0.7714, 0.6426, 0.7857], ["O", "1a", 0.8188, 0.0881, 0.3168], ["O", "1a", 0.8446, 0.954, 0.5672], ["O", "1a", 0.8771, 0.3502, 0.5874], ["O", "1a", 0.9102, 0.4497, 0.0992], ["O", "1a", 0.9599, 0.1757, 0.8805]], "relaxed_in": "r²SCAN", "starting_structure": "a calculated one from the Materials Project"}, "values": {"mean_charges_e": {"Ag": 0.74, "Zn": 1.47, "Mo": 2.72, "O": -1.05}, "charges_of_unlike_sites_e": {"Ag1": 0.72, "Ag2": 0.73, "Ag3": 0.73, "Ag4": 0.78, "O1": -1.13, "O2": -1.07, "O3": -1.05, "O4": -1.04, "O5": -1.04, "O6": -1.05, "O7": -1.05, "O8": -1.13, "O9": -1.02, "O10": -1.04, "O11": -1.06, "O12": -0.98, "O13": -1.03, "O14": -1.02, "O15": -1.07, "O16": -1.09, "O17": -1.09, "O18": -1.07, "O19": -1.02, "O20": -1.02, "O21": -0.98, "O22": -1.07, "O23": -1.04, "O24": -1.03}, "mean_basin_volumes_Å3": {"Ag": 20.2, "Zn": 8.7, "Mo": 10.8, "O": 15.0}}, "ground_state": {"method": "r²SCAN", "program": "our DFT code", "energy_above_hull_meV_per_atom": 3, "magnetic_order": "none"}, "notes_on_the_results": {"notes": ["The remaining notes are on the crystal's structure and ground state.", "The crystal's relaxation moved far from the starting structure."]}, "run_times": {"this_property": ["Our DFT code, r²SCAN single point with Bader charges (38 atoms, 80 k-points): 60 s on 16 vCPUs (AMD EPYC)."]}}